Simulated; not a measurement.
{"formula": "Ti4NbIn5", "space_group": "P4/mmm", "property": "magnetic moments under pressure", "method": {"name": "r²SCAN, from cells of slightly less and more volume with the shape and atoms relaxed, at 0 K", "program": "dft", "known_error": "In our tests of r²SCAN on three strongly magnetic metals, the net moment's fall with pressure was within 12% of the measured one in two of them, but three times too small in YFe₂, and in 29 crystals whose d ln m/d ln V was 1 or more, another meta-GGA found no magnetic order in half, and typically differed by a factor of two in the rest."}, "caution": "The crystal's structure or ground state is in some doubt; see the notes after the results.", "structure": {"cell": {"a": 2.975, "c": 21.723}, "sites": [["Ti", "2g", 0, 0, 0.2018], ["Ti", "2g", 0, 0, 0.4006], ["Nb", "1a", 0, 0, 0], ["In", "1d", 0.5, 0.5, 0.5], ["In", "2h", 0.5, 0.5, 0.1019], ["In", "2h", 0.5, 0.5, 0.3012]], "relaxed_in": "r²SCAN", "starting_structure": "a calculated one from the Alexandria database"}, "values": {"log_moment_slope_with_log_volume": 4.06, "hydrostatic_bulk_modulus_GPa": 99.3}, "ground_state": {"method": "r²SCAN", "program": "dft", "energy_above_hull_meV_per_atom": 19, "magnetic_order": "antiferromagnetic"}, "notes_on_the_results": {"notes": ["With 2% less and more volume (steps of 0.02 in ln V), and the shape and atoms relaxed, in the same magnetic order, the pressure changes by +2.07 and −1.90 GPa, which is a bulk modulus of 99.3 GPa. Each 1% of volume changes a by 0.32% and c by 0.37%.", "The integral of the spin density's size, which is 0.45 μB per atom, changes by −8.50% when squeezed and by +7.75% when stretched, so d ln m/d ln V is 4.06.", "The remaining notes are on the crystal's structure and ground state.", "Only some starts reach its moments, and DFT often gives such a metal moments that the real one lacks, so this one's may not be real."]}, "run_times": {"this_property": ["r²SCAN relaxation in a fixed cell, 7 runs (20 atoms, 288 k-points, spin-polarised): from 23 s (1 step) to 57 s (3 steps) on 16 vCPUs, summing to 4.6 min."]}}